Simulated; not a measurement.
{"formula": "Ca3AuZn8", "space_group": "R3m", "property": "optical response and colour of a metal", "method": {"name": "r²SCAN", "program": "dft", "known_error": "In our tests on 21 metals, its reflectance near 633 nm missed the measured one by 4 percentage points in the median, but by 19 to 28 in copper, TiN and AuAl₂, and in an earlier test by 38 in VN."}, "notes": ["The spectrum is that of independent particles, without local fields or spin–orbit coupling. The free electrons' damping isn't calculated, but taken as 0.1 eV. The transitions between bands are smeared by 0.1 eV, and their lifetimes, which would smooth peaks and dips, are left out.", "A reflectance is a flat surface's at normal incidence, and the colour is that of its mirror reflection in daylight. They and ε are means over polarisations. The film is free-standing and has that mean ε, and the sunlight is AM1.5G. The sphere is far smaller than the wavelength, and a value for a range is a mean over photon energy.", "The lowest plasmon is taken as the first energy at which ε₁ rises through zero with an ε₂ under 2, or under 5 if that zero is sharp. The strongest peak of energy loss can lie far higher. Over 8 eV ε₁ often grazes zero, so the plasmon can be many eV wide, and another zero could have counted. Its energy hasn't been tested against measurement."], "values": {"unscreened_plasma_energy_of_free_electrons_eV": 4.39, "polarisation_of_plasmon_and_onset": "none, as they are those of the mean ε", "lowest_plasmon_eV": 11.45, "interband_onset_eV": null, "reflectance_percent": {"450 nm": 71, "550 nm": 68, "633 nm": 70, "650 nm": 70}, "permittivity_at_633_nm": {"ε1": -14, "ε2": 20}, "interband_ε2": {"0.5 eV": 111, "0.75 eV": 66, "1 eV": 51, "1.25 eV": 47, "1.5 eV": 32, "2 eV": 20, "3 eV": 8.3, "5 eV": 4.4}, "plasmonic_quality_−ε1/ε2_at_633_nm": 0.7, "colour_CIELAB": {"L*": 86, "a*": 1, "b*": -1, "C*": 2}, "sunlight_absorbed_by_an_opaque_piece_percent": 27, "daylight_through_a_10_nm_film_percent": 21, "width_of_hyperbolic_range_eV": 0.0, "absorption_of_a_small_sphere_in_water_um2_per_um3": {"400 to 700 nm": 14, "700 to 1350 nm": 3.2}, "mean_interband_ε2_from_800_to_2500_nm": 57}, "structure": {"cell": {"a": 5.341, "c": 26.451}, "sites": [["Ca", "3a", 0, 0, 0], ["Ca", "3a", 0, 0, 0.1273], ["Ca", "3a", 0, 0, 0.5102], ["Au", "3a", 0, 0, 0.6296], ["Zn", "3a", 0, 0, 0.3154], ["Zn", "3a", 0, 0, 0.8181], ["Zn", "9b", 0.1672, 0.8328, 0.3977], ["Zn", "9b", 0.1673, 0.8327, 0.9005]], "relaxed_in": "r²SCAN", "starting_structure": "a calculated one from the Alexandria database"}, "ground_state": {"method": "r²SCAN", "program": "dft", "energy_above_hull_meV_per_atom": 108, "magnetic_order": "none"}, "notes_on_the_results": {"notes": ["With the transitions between bands, the lowest plasmon lies at 11.45 eV, where the mean ε₁ rises through zero and ε₂, with the free electrons' part, is 0.72.", "The mean ε₂ of the transitions between bands is already over 1 at 0.3 eV, the lowest energy that is looked at, so no onset is given. A clear window, in which it stays under 1 just above the plasmon, is looked for only where the plasmon lies under 5 eV.", "At 633 nm, depending on the polarisation, it reflects 68% across c and 73% along c, a contrast of 5 points.", "The absorption of a small sphere of it in water has no strong, clear peak between 0.5 and 5 eV, but rises to 114 μm² per μm³ by 5 eV. The sphere's plasmon needs ε₁ near −3.5 and a small ε₂."]}, "run_times": {"this_property": ["r²SCAN single point with independent-particle optics (12 atoms, 256 k-points, 153 bands, k·p interpolation between the k-points): 2.7 min on 4 vCPUs (Intel Xeon)."]}}